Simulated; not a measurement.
{"formula": "SrZn2", "space_group": "Imma", "property": "optical response and colour of a metal", "method": {"name": "r²SCAN", "program": "dft", "known_error": "In our tests on 21 metals, its reflectance near 633 nm missed the measured one by 4 percentage points in the median, but by 19 to 28 in copper, TiN and AuAl₂, and in an earlier test by 38 in VN."}, "notes": ["The spectrum is that of independent particles, without local fields or spin–orbit coupling. The free electrons' damping isn't calculated, but taken as 0.1 eV. The transitions between bands are smeared by 0.1 eV, and their lifetimes, which would smooth peaks and dips, are left out.", "A reflectance is a flat surface's at normal incidence, and the colour is that of its mirror reflection in daylight. They and ε are means over polarisations. The film is free-standing and has that mean ε, and the sunlight is AM1.5G. The sphere is far smaller than the wavelength, and a value for a range is a mean over photon energy. The dip is the lowest clear local minimum from 390 to 750 nm, and its place is only rough.", "The lowest plasmon is taken as the first energy at which ε₁ rises through zero with an ε₂ under 2, or under 5 if that zero is sharp. The strongest peak of energy loss can lie far higher. Over 8 eV ε₁ often grazes zero, so the plasmon can be many eV wide, and another zero could have counted. Its energy hasn't been tested against measurement."], "values": {"unscreened_plasma_energy_of_free_electrons_eV": 3.77, "least_unscreened_plasma_energy_over_polarisations_eV": 3.51, "polarisation_of_plasmon_and_onset": "along a", "lowest_plasmon_eV": 10.81, "interband_onset_eV": null, "reflectance_percent": {"450 nm": 63, "550 nm": 64, "633 nm": 61, "650 nm": 59}, "permittivity_at_633_nm": {"ε1": -5.0, "ε2": 23}, "dip_in_reflectance": {"wavelength_nm": 700, "reflectance_percent": 54}, "interband_ε2": {"0.5 eV": 80, "0.75 eV": 55, "1 eV": 31, "1.25 eV": 21, "1.5 eV": 17, "2 eV": 22, "3 eV": 7.6, "5 eV": 3.4}, "plasmonic_quality_−ε1/ε2_at_633_nm": 0.21, "colour_CIELAB": {"L*": 84, "a*": -1, "b*": 1, "C*": 1}, "sunlight_absorbed_by_an_opaque_piece_percent": 35, "daylight_through_a_10_nm_film_percent": 24, "width_of_hyperbolic_range_eV": 0.0, "absorption_of_a_small_sphere_in_water_um2_per_um3": {"400 to 700 nm": 21, "700 to 1350 nm": 6.3}, "mean_interband_ε2_from_800_to_2500_nm": 38}, "structure": {"cell": {"a": 4.752, "b": 7.712, "c": 7.639}, "sites": [["Sr", "4e", 0, 0.25, 0.0547], ["Zn", "8h", 0, 0.0702, 0.6625]], "relaxed_in": "r²SCAN", "starting_structure": "a measured one from the Crystallography Open Database"}, "ground_state": {"method": "r²SCAN", "program": "dft", "energy_above_hull_meV_per_atom": 0, "magnetic_order": "none"}, "notes_on_the_results": {"notes": ["The free electrons' plasma energy is 3.77 eV (4.0 along a, 3.5 along b and 3.8 along c). The plasmon is given for light polarised along a, where the crystal conducts best. With the transitions between bands, the lowest plasmon lies at 10.81 eV, where that polarisation's ε₁ rises through zero and ε₂, with the free electrons' part, is 0.52.", "Up to 8 eV, the mean ε₂ of the transitions between bands has a local peak of 23 at 2.0 eV. For light polarised along a, the ε₂ of the transitions between bands is already over 1 at 0.3 eV, the lowest energy that is looked at, so no onset is given. A clear window, in which it stays under 1 just above the plasmon, is looked for only where the plasmon lies under 5 eV.", "At 633 nm, depending on the polarisation, it reflects 65% along a, 58% along b and 62% along c, a contrast of 8 points by the unrounded values.", "The absorption of a small sphere of it in water has no strong, clear peak between 0.5 and 5 eV, but rises to 134 μm² per μm³ by 5 eV. The sphere's plasmon needs ε₁ near −3.5 and a small ε₂.", "From 1.65 eV to 1.93 eV, ε₁ is negative for one polarisation and positive for another. But to count as hyperbolic it has to be larger in size than ε₂ in both, and no such range is 0.05 eV wide. Within that stretch it comes nearest at 1.80 eV, where ε is −6.7 + 17i along a, 1.1 + 18i along b and 4.7 + 23i along c."]}, "run_times": {"this_property": ["r²SCAN single point with independent-particle optics (6 atoms, 500 k-points, 50 empty bands): 4.4 min on 4 vCPUs (AMD EPYC)."]}}